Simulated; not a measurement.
{"formula": "Ag5Cu3F12", "space_group": "P-62m", "property": "orbital make-up of the electronic states", "method": {"name": "r²SCAN+U (U = 3 eV on Cu), with Löwdin's projections of the states", "program": "our DFT code", "known_error": "In our tests on eleven compounds of Cr to Ni, VASP's U, which acts on other orbitals than our DFT code's, gave the d states 1 to 9 points more of the valence edge, in one made the lowest empty state another band's, and moved the d states' centre up by up to 0.4 eV and the anion's p down by up to 0.6 in the five where those were compared, while another choice of orbitals often changes a share by 10 to 60% of itself."}, "notes": ["Our DFT code projects the states on free atoms' orbitals, made orthogonal by Löwdin's method, and our own script averages over energy, so counts and shares are approximate.", "A shell's centre is the mean energy of the middle 80% of its filled states, over all its element's atoms, and its marks are the means around their 10% and 90% points. Its count includes its share of the bonds, so a formally empty shell has one too.", "What a shell has below the lowest energy that is counted, as in the 2s bands of N, O and F, is left out, so its count can be short.", "Energies are from the Fermi level, and states are counted down to −12 eV. A shell may have gaps between its marks, so its centre is a mean and needn't be a level. Weight in a distant band can pull a mark far out, and the centre too.", "The U lowers the filled states of the shell that it acts on and raises the empty ones, so these figures depend on its size.", "Densities of states are of both spins, and are converged to about 5%, except beside narrow peaks and in dips. Those at the Fermi level are averaged over about 0.1 eV, so beside a steep edge they take in its tail.", "The rest of the states lies in shells that aren't named, such as most elements' outer s, or in no orbital, as between the atoms. Most metals' empty p shells aren't projected on, so their neighbours' counts and shares take in part of that weight.", "The remaining notes are on the crystal's structure and ground state.", "r²SCAN+U can choose the wrong magnetic order, or give one to a crystal that really has none."], "caution": "The crystal's structure or ground state is in some doubt; see the notes after the results.", "structure": {"cell": {"a": 9.577, "c": 3.255}, "sites": [["Ag", "2c", "1/3", "2/3", 0], ["Ag", "3f", 0.2682, 0, 0], ["Cu", "3g", 0.655, 0, 0.5], ["F", "3f", 0.5223, 0, 0], ["F", "3f", 0.8076, 0, 0], ["F", "6k", 0.226, 0.782, 0.5]], "relaxed_in": "r²SCAN+U (U = 3 eV on Cu)", "starting_structure": "a calculated one from the Alexandria database"}, "values": {"filled_shells": {"Ag 4d": {"electrons_per_atom": 9.8, "centre_eV": -1.14, "lower_mark_eV": -3.3, "upper_mark_eV": -0.3}, "Cu 3d": {"electrons_per_atom": 9.1, "centre_eV": -3.61, "lower_mark_eV": -5.9, "upper_mark_eV": -1.6}, "F 2p": {"electrons_per_atom": 5.7, "centre_eV": -3.9, "lower_mark_eV": -5.5, "upper_mark_eV": -1.3}}, "states_at_the_fermi_level_per_eV_per_atom": 0.28, "mean_states_per_eV_per_atom_in_ranges_from_the_fermi_level": {"−1.5 to 0 eV": 1.55, "−0.3 to 0 eV": 0.94, "0 to 0.3 eV": 0.17, "0 to 1.5 eV": 0.033}, "shares_at_the_fermi_level_percent": {"Ag 4d": 72, "F 2p": 26, "Cu 3d": 1, "the rest": 1}, "states_at_the_fermi_level_per_eV_per_atom_of_its_element": {"Ag 4d": 0.82, "Cu 3d": 0.014, "F 2p": 0.12}}, "ground_state": {"method": "r²SCAN+U", "program": "our DFT code", "energy_above_hull_meV_per_atom": 13, "magnetic_order": "ferromagnetic", "kind_of_order_is_decided_in_this_method": false}, "notes_on_the_results": {"notes": ["Within 1.5 eV of the Fermi level the density of states, per eV and atom and averaged over about 0.1 eV, is highest (2.00) at −1.10 eV. It stays above half of that from −1.48 to −0.18 eV. Within 1.5 eV of the Fermi level it is lowest (0.000) at +1.05 eV.", "The remaining notes are on the crystal's structure and ground state.", "The magnetic order is undecided, since the lowest states are too close to rank with confidence.", "The electrons with a U may settle in several states, and this is the lowest that a search found in this cell.", "The crystal comes out as a metal with its U, which suits insulators: a U favours moments, and an order of charges or orbitals that would open a gap can be missed."]}, "run_times": {"this_property": ["Our DFT code, r²SCAN+U single point with density of states (20 atoms, 275 k-points, 1,280-point k-mesh for the density of states, spin-polarised): 2.6 min on 16 vCPUs (AMD EPYC)."]}}